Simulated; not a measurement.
{"formula": "Y3GaS6", "space_group": "Cmc2_1", "property": "point defect", "of": {"defect": "Zr on Y's site", "site": ["Y", "4a", 0, 0.0984, 0]}, "method": {"name": "r²SCAN supercell at one k-point, searched from several starting structures in PBEsol, corrected for its size, and set against HSE06's band edges", "program": "VASP 6.6.1, with our DFT code for the band edges and the permittivity, and pydefect 0.10.1 for the correction", "known_error": "Twenty donors' levels were 0.15 eV from measured ones on average, but the seven deeper than 0.1 eV were 0.4 off and the worst 1.4; formation energies were 0.5 eV off for Schottky and Frenkel pairs, nearly all in halides, and a like calculation of neutral oxygen vacancies was 0.8 eV off."}, "notes": ["The remaining notes are on the crystal's structure and ground state.", "The gap in r²SCAN is typically 20 to 30% too narrow, by our tests."], "caution": "Some of these results are doubtful; see the notes after them.", "structure": {"cell": {"a": 10.694, "b": 13.287, "c": 6.451}, "sites": [["Y", "4a", 0, 0.0984, 0], ["Y", "8b", 0.185, 0.4002, 0.0875], ["Ga", "4a", 0, 0.2996, 0.6251], ["S", "4a", 0, 0.2832, 0.2758], ["S", "4a", 0, 0.459, 0.7691], ["S", "8b", 0.1626, 0.03, 0.2928], ["S", "8b", 0.1647, 0.2331, 0.8025]], "relaxed_in": "r²SCAN", "starting_structure": "a calculated one from the Materials Project"}, "values": {"host_band_gap_eV": 3.1, "stable_charges": [1, 0, -1], "transition_levels": [{"charges": "+1/0", "above_valence_band_eV": 2.44, "below_conduction_band_eV": 0.66, "kind": "electron localised at the defect"}, {"charges": "0/-1", "above_valence_band_eV": 2.63, "below_conduction_band_eV": 0.47}], "formation_energy_with_fermi_level_at_valence_band_top_eV": {"+1": -1.5, "0": 0.94, "-1": 3.57}, "formation_energy_with_fermi_level_in_mid_gap_eV": 0.05, "growth_for_these_energies": {"favours_the_defect": "most", "chemical_potentials_from_elements_at_0_K_eV": {"Zr": -3.31, "Y": -4.48}, "in_equilibrium_with": ["solid GaS from the Materials Project", "solid Y₂ZrS₅ from the Materials Project"]}, "unpaired_electrons": {"+1": 0, "0": 1, "-1": 0}, "capture_of_a_carrier": {"charge_before": 0, "captures": "hole", "zero_phonon_line_eV": 2.44, "relaxation_energy_eV": 0.29, "mean_phonon_energy_meV": 35, "huang_rhys_factor": 8.3, "classical_barrier_to_nonradiative_capture_eV": 3.99, "emission_peak_if_radiative_eV": 2.15, "emission_width_at_300_K_eV": 0.31}}, "ground_state": {"method": "r²SCAN", "program": "our DFT code", "energy_above_hull_meV_per_atom": 0, "magnetic_order": "none"}, "notes_on_the_results": {"notes": ["Charges from +1 to −1 were calculated, in a supercell of 60 atoms whose images lie 10.7 Å apart. There, at one mean-value k-point, away from Γ, VASP relaxed 13 defect structures with PBEsol, and then, with r²SCAN, the best at each charge that the defect held. A relaxation stops, often at its first step in the second functional, once it is predicted to gain under 4 meV more in the first or 8 meV in the second, and that gain is counted. One that runs out of steps may have up to 50 meV left. The size correction (after Kumagai and Oba) uses a static permittivity of 12.3 to 13.3 by axis. Of two sites it is on the one that is lowest at a charge of +1, by 0.27 eV in PBEsol. Its other charges were started only there, and on another site its levels may differ.", "Aligned by the mean electrostatic potential, HSE06's valence-band top lies 0.39 eV below r²SCAN's, and its conduction-band bottom 0.19 eV above r²SCAN's, whose gap is 2.52 eV with the supercell's settings. Unless it is said below, a deep level stays put while those edges move, so its depth changes by that edge's shift.", "At the level (+1/0) the electron is localised on a single Zr (one with 7 S neighbours). Its energy is taken from the orbital that it fills, in the distorted cell with that orbital empty, since r²SCAN would spread it out, and moves with the conduction-band bottom from r²SCAN to HSE06.", "At a charge of +1, it has 7 S at 2.58 to 3.01 Å, where Y had 7 S at 2.72 to 3.03 Å. At a charge of −1, it has 7 S at 2.51 to 3.02 Å, where Y had 7 S at 2.72 to 3.03 Å, and one Ga atom has moved 1.5 Å away from the defect's site. At a charge of 0 the defect has the localised electron. 66% of its orbital is on one Zr. The Zr's 7 bonds to S, of 2.58 to 3.01 Å, lengthen by between 0.00 and 0.08 Å.", "At a charge of 0 the defect can capture a hole from the valence-band top, which frees 2.44 eV. The atoms then move, by 1.4 amu^½ Å in mass-weighted distance, and give 0.29 eV to phonons, so the emission peaks at 2.15 eV. Of that relaxation, 0.15 eV is the correction for the cell's size, mostly for the ions' polarisation beyond it. The motion and its forces are only those within the cell. By the forces that set off that motion, the phonons' mean energy is 35 meV, and so the Huang–Rhys factor is 8.3. That makes the band 0.24 eV wide at half its height in the cold, and 0.31 eV at 300 K. The two states' parabolas cross 4.0 eV up, which is the classical barrier to capture without light. Any error in HSE06's gap passes into these energies. Stiff modes rule the phonons' mean energy, so the Huang–Rhys factor is a lower bound. The hole is taken from its band's edge, though by this method it first traps itself in this crystal, by perhaps 0.28 eV, which would lower the zero-phonon line by as much. In our tests in GaN, this method's emission peaks were 0.15 to 0.9 eV too low.", "Where Zr has a partly filled d or f shell, its levels are less sure, since r²SCAN misplaces such a shell. At a charge of −1 the extra electrons spread widely from each of the search's usual starting structures that settled in PBEsol, whose conduction band lies too low. So four distorted starting structures were relaxed again at a k-point where that band lies 0.27 eV higher. The lowest structure that kept those electrons localised was relaxed in r²SCAN at the usual k-point, and kept them there too.", "With the Fermi level less than 1.50 eV above the valence-band top its energy is below zero, so it would form until it had pushed the Fermi level back.", "The charge 0 is stable by only 0.10 eV, which is within this method's error, so it may not be stable at all. Only the nearest neighbours are listed, so longer bonds may be left out. HSE06 often makes so wide a gap too narrow, by a few tenths of an eV or, in the widest, by over 2 eV, so levels may lie further from one edge or both than is given, and one just inside the true gap may be missed. The edges' error also passes into the formation energies of charged states, and of those with a shallow or localised carrier."]}, "run_times": {"this_property": ["Our DFT code, r²SCAN single point (20 atoms, 24 k-points): 18 s on 4 vCPUs (AMD EPYC).", "Our DFT code, HSE06 single point with band energies (20 atoms, 36 k-points, bands at 3 k-points): 2.4 min on 32 vCPUs (AMD EPYC).", "Our DFT code, r²SCAN single point with band energies (20 atoms, 54 k-points, bands at 4 k-points): 39 s on 4 vCPUs (AMD EPYC).", "Our DFT code, r²SCAN DFPT Γ-point phonons, permittivity and Born charges with their ground state (20 atoms, 48 k-points, further k-points of its own for the field's response): 91 s on 16 vCPUs (AMD EPYC).", "pydefect, finite-size charge corrections, 19 runs: 1 to 4 s each on 4 vCPUs (AMD EPYC), summing to 42 s.", "Its runs, timed or not, include those on the perfect crystal, and any on an element, but not those behind its hull of competing phases."]}}